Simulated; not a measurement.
{"formula": "Cu8Ga2Al", "space_group": "C2/m", "property": "optical response and colour of a metal", "method": {"name": "r²SCAN", "program": "dft", "known_error": "In our tests on 21 metals, its reflectance near 633 nm missed the measured one by 4 percentage points in the median, but by 19 to 28 in copper, TiN and AuAl₂, and in an earlier test by 38 in VN."}, "notes": ["The spectrum is that of independent particles, without local fields or spin–orbit coupling. The free electrons' damping isn't calculated, but taken as 0.1 eV. The transitions between bands are smeared by 0.1 eV, and their lifetimes, which would smooth peaks and dips, are left out.", "A reflectance is a flat surface's at normal incidence, and the colour is that of its mirror reflection in daylight. They and ε are means over polarisations. The film is free-standing and has that mean ε, and the sunlight is AM1.5G. The sphere is far smaller than the wavelength, and a value for a range is a mean over photon energy.", "r²SCAN puts the filled d bands of Cu too high, so any transitions from them begin too low, in a true metal by some tenths of an eV.", "The lowest plasmon is taken as the first energy at which ε₁ rises through zero with an ε₂ under 2, or under 5 if that zero is sharp. The strongest peak of energy loss can lie far higher. Over 8 eV ε₁ often grazes zero, so the plasmon can be many eV wide, and another zero could have counted. Its energy hasn't been tested against measurement."], "values": {"unscreened_plasma_energy_of_free_electrons_eV": 7.83, "least_unscreened_plasma_energy_over_polarisations_eV": 7.28, "polarisation_of_plasmon_and_onset": "in the direction in which the crystal conducts best", "lowest_plasmon_eV": 16.59, "interband_onset_eV": null, "reflectance_percent": {"450 nm": 57, "550 nm": 60, "633 nm": 70, "650 nm": 73}, "permittivity_at_633_nm": {"ε1": -11, "ε2": 9.9}, "interband_ε2": {"0.5 eV": 60, "0.75 eV": 38, "1 eV": 22, "1.25 eV": 12, "1.5 eV": 7.7, "2 eV": 9.4, "3 eV": 11, "5 eV": 7.3}, "plasmonic_quality_−ε1/ε2_at_633_nm": 1.1, "colour_CIELAB": {"L*": 82, "a*": 5, "b*": 4, "C*": 7}, "sunlight_absorbed_by_an_opaque_piece_percent": 23, "daylight_through_a_10_nm_film_percent": 34, "width_of_hyperbolic_range_eV": 0.0, "absorption_of_a_small_sphere_in_water_um2_per_um3": {"400 to 700 nm": 20, "700 to 1350 nm": 2.0}, "mean_interband_ε2_from_800_to_2500_nm": 25}, "structure": {"cell": {"a": 13.234, "b": 3.646, "c": 5.783, "beta": 105.45}, "sites": [["Cu", "4i", 0.0902, 0, 0.4539], ["Cu", "4i", 0.1794, 0, 0.9161], ["Cu", "4i", 0.3628, 0, 0.8117], ["Cu", "4i", 0.4561, 0, 0.2722], ["Ga", "4i", 0.2779, 0, 0.3495], ["Al", "2a", 0, 0, 0]], "relaxed_in": "r²SCAN", "starting_structure": "a calculated one from the Alexandria database"}, "ground_state": {"method": "r²SCAN", "program": "dft", "energy_above_hull_meV_per_atom": 21, "magnetic_order": "none"}, "notes_on_the_results": {"notes": ["The free electrons' plasma energy is 7.83 eV (8.3 at 42° from a, 7.9 along b and 7.3 at 26° from c). The plasmon is given for light polarised in the direction in which the crystal conducts best. With the transitions between bands, the lowest plasmon lies at 16.59 eV, where that polarisation's ε₁ rises through zero and ε₂, with the free electrons' part, is 0.89.", "Up to 8 eV, the mean ε₂ of the transitions between bands has a local peak of 12 at 2.6 eV. For light polarised in the direction in which the crystal conducts best, the ε₂ of the transitions between bands is already over 1 at 0.3 eV, the lowest energy that is looked at, so no onset is given. A clear window, in which it stays under 1 just above the plasmon, is looked for only where the plasmon lies under 5 eV.", "At 633 nm, depending on the polarisation, the reflectance runs from 69 to 71%, a contrast of 3 points by the unrounded values.", "The absorption of a small sphere of it in water has no strong, clear peak between 0.5 and 5 eV, but rises to 68 μm² per μm³ by 5 eV. The sphere's plasmon needs ε₁ near −3.5 and a small ε₂."]}, "run_times": {"this_property": ["r²SCAN single point with independent-particle optics (11 atoms, 450 k-points, 136 bands, k·p interpolation between the k-points): 72 s on 16 vCPUs (AMD EPYC)."]}}